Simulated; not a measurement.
{"formula": "Bi2PdZrO6", "space_group": "C2", "property": "point defect", "of": {"defect": "F on O's site", "site": ["O", "4c", 0.181, 0.3901, 0.813]}, "method": {"name": "r²SCAN supercell at one k-point, searched from several starting structures in PBEsol, corrected for its size, and set against HSE06's band edges", "program": "VASP 6.6.1, with our DFT code for the band edges and the permittivity, and pydefect 0.10.1 for the correction"}, "notes": ["Charges from +1 to −1 were calculated, in a supercell of 60 atoms whose images lie 10.0 Å apart. There, at one mean-value k-point, away from Γ, VASP relaxed twelve defect structures with PBEsol, and then, with r²SCAN, the best at each charge that the defect held. A relaxation stops, often at its first step in the second functional, once it is predicted to gain under 4 meV more in the first or 8 meV in the second, and that gain is counted. One that runs out of steps may have up to 50 meV left. The size correction (after Kumagai and Oba) uses a static permittivity of 28 to 106 by axis. Of three sites it is on the one that is lowest at a charge of +1, by 0.23 and 0.68 eV in PBEsol. Its other charges were started only there, and on another site its levels may differ.", "Only the nearest neighbours are listed, so longer bonds may be left out. In such a compound of Bi and Pd, HSE06's gap may be too wide as well as too narrow, and the levels' depths err with it. The edges' error also passes into the formation energies of charged states, and of those with a shallow or localised carrier.", "The remaining notes are on the crystal's structure and ground state.", "In our tests on compounds of Rh, Ir, Pd, Pt or Au with oxygen or a halogen, the gap in r²SCAN was typically 30 to 50% narrower than HSE06's, which may itself be too wide."], "caution": "Some of these results are doubtful; see the notes after them.", "structure": {"cell": {"a": 10.788, "b": 5.558, "c": 5.013, "beta": 109.64}, "sites": [["Bi", "4c", 0.2418, 0, 0.7317], ["Pd", "2a", 0, 0.9525, 0], ["Zr", "2b", 0, 0.4407, 0.5], ["O", "4c", 0.0864, 0.6979, 0.3004], ["O", "4c", 0.0894, 0.1953, 0.3003], ["O", "4c", 0.181, 0.3901, 0.813]], "relaxed_in": "r²SCAN", "starting_structure": "a calculated one from the Alexandria database"}, "values": {"host_band_gap_eV": 2.62, "stable_charges": [1], "further_charges_may_be_stable": true, "transition_levels": [], "formation_energy_with_fermi_level_at_valence_band_top_eV": {"+1": -0.99}, "formation_energy_with_fermi_level_in_mid_gap_eV": 0.32, "growth_for_these_energies": {"favours_the_defect": "most", "chemical_potentials_from_elements_at_0_K_eV": {"F": -3.16, "O": -1.17}, "in_equilibrium_with": ["the phases into which the crystal would decompose, in its place", "elemental Pd", "solid Bi₂PdO₄ from the Materials Project", "solid BiOF from the Materials Project"]}}, "ground_state": {"method": "r²SCAN", "program": "our DFT code", "energy_above_hull_meV_per_atom": 109, "magnetic_order": "none"}, "notes_on_the_results": {"notes": ["Aligned by the mean electrostatic potential, HSE06's valence-band top lies 0.71 eV below r²SCAN's, and its conduction-band bottom 0.50 eV above r²SCAN's, whose gap is 1.41 eV with the supercell's settings. These values leave out spin–orbit coupling, which narrows the ground state's gap by 0.09 eV. Unless it is said below, a deep level stays put while those edges move, so its depth changes by that edge's shift.", "It isn't known whether the defect can turn negative.", "At a charge of +1, it has 1 Zr at 2.15 Å and 1 Bi at 2.43 Å, where O had 1 Zr at 2.07 Å and 2 Bi at 2.24 to 2.34 Å (of which 1 Bi is now 2.75 Å away). At a charge of 0 the defect has the localised electron. 55% of its orbital is on one Pd, with 15% in all on two O nearby. The Pd's 4 bonds to O, of 2.01 to 2.06 Å, lengthen by 0.13 Å.", "These energies put the crystal 109 meV per atom above its competing phases of other formulas, so it is taken as level with them, which narrows the chemical potentials' range or fixes them.", "The following capture's numbers are only for information, and aren't settled, since the energy of one of its two charges isn't. At a charge of 0 the defect can capture a hole from the valence-band top, which frees 2.09 eV. The atoms then move, by 2.8 amu^½ Å in mass-weighted distance, and give 0.83 eV to phonons, so the emission peaks at 1.27 eV. Of that relaxation, 0.25 eV is the correction for the cell's size, mostly for the ions' polarisation beyond it. The motion and its forces are only those within the cell. By the forces that set off that motion, the phonons' mean energy is 54 meV, and so the Huang–Rhys factor is 15. That makes the band 0.50 eV wide at half its height in the cold, and 0.56 eV at 300 K. The two states' parabolas cross 0.48 eV up, which is the classical barrier to capture without light. Any error in HSE06's gap passes into these energies.", "At a charge of −1 the extra electrons spread widely from each of the search's usual starting structures that settled in PBEsol, whose conduction band lies too low. So four distorted starting structures were relaxed again at a k-point where that band lies 0.31 eV higher. The lowest structure that kept those electrons localised gave no such state back at the usual k-point, with its atoms held. A DX centre isn't ruled out.", "An electron traps itself beside it by 0.52 eV, and in the perfect crystal by 0.43 eV, so the defect hardly binds it, and the energy and levels at a charge of 0 aren't counted.", "These numbers aren't settled, and are only for information. With the Fermi level at the valence-band top, the formation energy came out at 1.11 eV at a charge of 0. A localised carrier's energy is from an orbital of the distorted cell without it, and moves with its band edge from r²SCAN to HSE06. Counted from the valence-band top, the runs put the level (+1/0) at 2.10 eV.", "F₂ and O₂ are taken as no richer than at 1000 K and 1 bar, and all else is at 0 K. With the Fermi level less than 0.99 eV above the valence-band top its energy is below zero, so it would form until it had pushed the Fermi level back. No growth is in equilibrium with so unstable a crystal. Its own atoms' chemical potentials are on average 0.11 eV higher than those that are used, and one element's may be many times that, which would shift the formation energies, but not the levels."], "on_the_method": {"known_error": "Twenty donors' levels were 0.15 eV from measured ones on average, but the seven deeper than 0.1 eV were 0.4 off and the worst 1.4; formation energies were 0.5 eV off for Schottky and Frenkel pairs, nearly all in halides, and a like calculation of neutral oxygen vacancies was 0.8 eV off."}}, "run_times": {"this_property": ["Our DFT code, r²SCAN single point (10 atoms, 72 k-points): 8 s on 4 vCPUs (Intel Xeon).", "Our DFT code, HSE06 single point with band energies (10 atoms, 135 k-points, bands at 6 k-points): 1.9 min on 16 vCPUs (AMD EPYC).", "Our DFT code, r²SCAN single point with band energies (10 atoms, 135 k-points, bands at 4 k-points): 17 s on 4 vCPUs (Intel Xeon).", "Our DFT code, r²SCAN DFPT Γ-point phonons, permittivity and Born charges with their ground state (10 atoms, 120 k-points, further k-points of its own for the field's response): 79 s on 16 vCPUs (AMD EPYC).", "Our DFT code, r²SCAN DFPT Γ-point phonons with their ground state (10 atoms, 480 k-points): 2.1 min on 16 vCPUs (Intel Xeon).", "pydefect, finite-size charge corrections, 19 runs: 2 to 4 s each on 4 vCPUs (AMD EPYC), summing to 52 s.", "Its runs, timed or not, include those on the perfect crystal, and any on an element, but not those behind its hull of competing phases."]}}